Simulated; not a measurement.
{"formula": "Tl5Br2Cl3", "space_group": "C2/m", "property": "orbital make-up of the electronic states", "method": {"name": "r²SCAN+rVV10, with Löwdin's projections of the states", "program": "our DFT code", "known_error": "In our tests on 61 crystals, our DFT code and VASP agreed within 0.05 eV on a centre and 1 point on a share nine times in ten, but another choice of orbitals often changes a share by 10 to 60% of itself, and typically moves a centre by 0.1 eV, or by 0.3 for an early metal's d and 0.7 for a metal's p."}, "notes": ["Our DFT code projects the states on free atoms' orbitals, made orthogonal by Löwdin's method, and our own script averages over energy, so counts and shares are approximate.", "A shell's centre is the mean energy of the middle 80% of its filled states, over all its element's atoms, and its marks are the means around their 10% and 90% points. Its count includes its share of the bonds, so a formally empty shell has one too.", "Energies are from the valence-band top, and states are counted down to −17 eV. A shell may have gaps between its marks, so its centre is a mean and needn't be a level. Weight in a distant band can pull a mark far out, and the centre too.", "The shares of the highest filled and the lowest empty state are means over any states that are degenerate with them. Those within 0.3 eV can differ, since a flatter band nearby can outweigh that state.", "The rest of the states lies in shells that aren't named, such as most elements' outer s, or in no orbital, as between the atoms.", "These states are calculated without spin–orbit coupling, which would split Br 4p and Tl 6p.", "The remaining notes are on the crystal's structure and ground state.", "Without spin–orbit coupling, the gap in r²SCAN+rVV10 of a halide of Tl or Pb is typically about 10% too narrow.", "With spin–orbit coupling a gap in r²SCAN+rVV10 is usually too narrow, so it needn't be nearer the real one than the gap without."], "values": {"filled_shells": {"Tl 6s": {"electrons_per_atom": 1.9, "centre_eV": -3.78, "lower_mark_eV": -5.3, "upper_mark_eV": -0.7}, "Tl 6p": {"electrons_per_atom": 0.8, "centre_eV": null, "lower_mark_eV": null, "upper_mark_eV": -1.5}, "Br 4p": {"electrons_per_atom": 5.4, "centre_eV": -1.87, "lower_mark_eV": -3.6, "upper_mark_eV": -0.7}, "Cl 3p": {"electrons_per_atom": 5.4, "centre_eV": -2.37, "lower_mark_eV": -4.3, "upper_mark_eV": -1.1}}, "shares_within_0.3_eV_of_the_valence_band_top_percent": {"Br 4p": 36, "Tl 6s": 34, "Cl 3p": 27, "Tl 6p": 2, "the rest": 1}, "shares_within_0.3_eV_of_the_conduction_band_bottom_percent": {"Tl 6p": 81, "Tl 6s": 2, "Cl 3p": 2, "Br 4p": 1, "the rest": 14}, "shares_of_the_highest_filled_state_percent": {"Br 4p": 39, "Tl 6s": 36, "Cl 3p": 24}, "shares_of_the_lowest_empty_state_percent": {"Tl 6p": 83, "the rest": 16}}, "structure": {"cell": {"a": 16.414, "b": 4.39, "c": 11.535, "beta": 126.65}, "sites": [["Tl", "2a", 0, 0, 0], ["Tl", "4i", 0.0996, 0, 0.4222], ["Tl", "4i", 0.2872, 0, 0.1992], ["Br", "4i", 0.3498, 0, 0.7404], ["Cl", "2d", 0, 0.5, 0.5], ["Cl", "4i", 0.1156, 0, 0.8617]], "relaxed_in": "r²SCAN+rVV10", "starting_structure": "a calculated one from the Alexandria database"}, "ground_state": {"method": "r²SCAN+rVV10", "program": "our DFT code", "energy_above_hull_meV_per_atom": 47, "magnetic_order": "none"}, "notes_on_the_results": {"notes": ["Part of Tl 6p lies far down, among the s bands, which pull its lower mark down to −14.5 eV, and can pull its centre too, which comes out at −4.54 eV, so neither is given as a value."]}, "run_times": {"this_property": ["Our DFT code, r²SCAN+rVV10 single point with density of states (10 atoms, 6×6×6 k-mesh, 14×14×14 k-mesh for the density of states): 2.6 min on 16 vCPUs (Intel Xeon)."]}}